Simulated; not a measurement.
{"formula": "LiTlFeCl5", "space_group": "C2/c", "property": "relaxed structure and formation energy", "method": {"name": "r²SCAN+U+rVV10 (U = 2.5 eV on Fe)", "program": "our DFT code", "known_error": "On oxides and halides with a U in our tests, it missed measured formation enthalpies by 0.03 eV per atom and volumes by 2% on average. Its competing phases and elements may have used any of our builds. Put on one zero, their energies agreed within 0.13 meV per atom in nine of ten, but about one magnetic run in fifty ended in another state."}, "notes": ["A learned potential took the relaxation's first steps, and DFT finished it. No distortion of lower symmetry was looked for, except any that an order of spins or orbitals brings, so the crystal may be unstable against one.", "The values with spin–orbit coupling rest on a further run, with no atom moved and the spins started along c. All the others leave it out. In our tests on six compounds, our DFT code and VASP differed by 0.01 eV per atom on average in the coupling's effect on the formation energy.", "The hull is built from a list of measured and predicted phases of these elements, in the same method. Most of those were relaxed by a learned potential and then loosely by DFT, which in a few left the potential's cell as it was.", "The energies of the metals with a U, and of O₂, F₂ and Cl₂, each have a shift that is fitted to measured formation enthalpies.", "A label such as Cl1 counts that element's sites, in the structure's order.", "The formation energy is relative to bcc Li, hcp Tl, Fe's fitted energy and Cl₂'s fitted energy.", "Our list of phases has no other structure of this formula, so none was compared.", "Its gap is called direct or indirect in the zone of the magnetic cell, which is twice as large as the crystal's primitive cell and folds its bands.", "In our tests on five chlorides and bromides, the gap in r²SCAN with a U was up to 1.5 eV too narrow.", "r²SCAN+U+rVV10 can choose the wrong magnetic order, or give one to a crystal that really has none."], "structure": {"cell": {"a": 8.917, "b": 11.572, "c": 8.653, "beta": 110.11}, "sites": [["Li", "4a", 0, 0, 0], ["Tl", "4e", 0, 0.3213, 0.25], ["Fe", "4e", 0, 0.6775, 0.25], ["Cl", "4e", 0, 0.0674, 0.25], ["Cl", "8f", 0.1226, 0.2107, 0.6227], ["Cl", "8f", 0.1721, 0.4274, 0.9437]], "relaxed_in": "r²SCAN+U+rVV10 (U = 2.5 eV on Fe)", "before_relaxation": {"source": "a calculated one from the Alexandria database", "space_group": "C2/c", "cell": {"a": 9.325, "b": 11.924, "c": 8.856, "beta": 109.9}, "sites": [["Li", "4a", 0, 0, 0], ["Tl", "4e", 0, 0.3119, 0.25], ["Fe", "4e", 0, 0.6778, 0.25], ["Cl", "4e", 0, 0.0636, 0.25], ["Cl", "8f", 0.118, 0.2137, 0.6245], ["Cl", "8f", 0.1645, 0.4278, 0.9316]]}}, "values": {"formation_energy_eV_per_atom": -1.31, "energy_above_hull_meV_per_atom": 44, "band_gap_eV": 2.0, "gap_is_direct": true, "least_direct_gap_eV": 2.0, "density_g_per_cm3": 3.52, "volume_Å3_per_atom": 26.2, "magnetic_order": "antiferromagnetic", "kind_of_order_is_decided_in_this_method": true, "net_moment_μB_per_formula_unit": 0.0, "formation_energy_with_spin_orbit_eV_per_atom": -1.287, "band_gap_with_spin_orbit_eV": 1.98, "dimensions_of_bonding": 3, "is_polar": false, "nearest_neighbours_Å": {"Fe–Cl": 2.21, "Li–Cl": 2.3, "Tl–Cl": 2.94}, "neighbours": {"Li": "6 Cl (2 at 2.30, 2 at 2.73 and 2 at 2.92 Å, the nearest two 180° apart) [LiCl₆ octahedron, uneven bonds, angles 86 to 94°]", "Tl": "7 Cl at 2.94 to 3.44 Å [2 more Cl at 3.70 Å]", "Fe": "4 Cl (2 at 2.21 and 2 at 2.22 Å) [FeCl₄ tetrahedron, angles 106 to 113°]", "Cl1": "2 Li at 2.30 Å (140° apart) and 1 Tl at 2.94 Å", "Cl2": "1 Fe at 2.22 Å, 1 Li at 2.73 Å and 2 Tl at 3.18 and 3.29 Å", "Cl3": "1 Fe at 2.21 Å, 1 Li at 2.92 Å and 1 Tl at 3.44 Å"}, "lowest_mixture_of_other_formulas": [{"formula": "LiTl2FeCl6", "space_group": "R-3m", "share_of_atoms": 0.625, "formation_energy_eV_per_atom": -1.332, "structure_is_from": "our own calculations"}, {"formula": "FeCl3", "space_group": "R-3", "share_of_atoms": 0.25, "formation_energy_eV_per_atom": -1.054, "structure_is_from": "the Materials Project"}, {"formula": "LiCl", "space_group": "Fm-3m", "share_of_atoms": 0.125, "formation_energy_eV_per_atom": -2.07, "structure_is_from": "the Materials Project"}], "energy_above_that_mixture_meV_per_atom": 44}, "notes_on_the_results": {"notes": ["Through its 6 Cl, Li shares edges with 4 Tl, and corners with 2 Li (Li–Cl–Li 140°) and 4 Fe. Through its 7 Cl, Tl shares edges with 4 Li, 2 Tl and 1 Fe, and corners with 4 Fe. Through its 4 Cl, Fe shares an edge with 1 Tl, and corners with 4 Li and 4 Tl.", "Occupations of the d shells' natural orbitals, out of 1 for each spin, with U = 2.5 eV on Fe: Fe, majority 1.00 × 5 and minority 0.25, 0.24, 0.23, 0.13, 0.12."]}, "run_times": {"relaxation_and_ground_state": ["The learned potential PET-OMat, first guess at the structure, which DFT may not use (16 atoms): 13 s on 4 vCPUs (AMD EPYC).", "Our DFT code, r²SCAN+U+rVV10 single point, 11 runs (spin-polarised): from 5 s (16 atoms, 36 k-points, light settings) to 21 s (32 atoms, 18 k-points, light settings) on 16 vCPUs, summing to 2.5 min.", "Our DFT code, r²SCAN+U+rVV10 single point, 6 runs (16 atoms, 24 k-points): from 17 s (light settings) to 31 s (spin-polarised) on 4 vCPUs (Intel Xeon), summing to 2.5 min.", "Our DFT code, r²SCAN+U+rVV10 relaxation, 4 runs (spin-polarised): from 17 s (16 atoms, 3×3×3 k-mesh, 7 steps) to 62 s (32 atoms, 64 k-points, 2 steps) on 16 vCPUs (Intel Xeon), summing to 2.1 min.", "Our DFT code, r²SCAN+U+rVV10 single point with band energies, 3 runs (32 atoms, spin-polarised): from 31 s (8 k-points, bands at 14 k-points) to 1.8 min (64 k-points, bands at 69 k-points) on 16 vCPUs (Intel Xeon), summing to 4.0 min.", "Our DFT code, r²SCAN+U+rVV10+SOC single point with band energies (32 atoms, 8 k-points, bands at 14 k-points): 71 s on 16 vCPUs (Intel Xeon).", "Together these used 2.8 vCPU-hours."]}}